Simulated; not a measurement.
{"formula": "ZrB12", "space_group": "Fm-3m", "property": "the elastic constants, and the bulk, shear and Young's moduli", "method": {"name": "small strains, starting from the crystal as relaxed in revPBE", "program": "our DFT code", "run_in": "revPBE", "as_run": ["Our DFT code strained the relaxed crystal, in revPBE."], "in_general": "The cell is strained slightly along each independent direction, its atoms are relaxed, and the elastic constants are read from the stresses, in the ground state's own method and magnetic order. The moduli are Hill's means for a dense polycrystal at 0 K. They say how a perfect crystal gives at first, and nothing of when it yields or breaks. Our DFT code, VASP or ABINIT gives the forces and stresses, and our own scripts fit the constants to them. Outside our DFT code they also relax the atoms, and they correct VASP's stress for its cutoff."}, "notes": ["Our DFT code strained the relaxed crystal, in revPBE."], "values": {"bulk_modulus_in_GPa": 227, "shear_modulus_in_GPa": 201, "Young's_modulus_in_GPa": 466}, "structure": {"cell": {"a": 7.434}, "sites": [["Zr", "4a", 0, 0, 0], ["B", "48i", 0.5, 0.1696, 0.1696]], "relaxed_in": "revPBE", "starting_structure": "a measured one from the Crystallography Open Database"}, "notes_on_the_results": {"notes": ["Elastic constants in GPa (atoms relaxed under strains of about 2%): C₁₁ = 424, C₁₂ = 129, C₄₄ = 248.", "A polycrystal, by Hill's mean: bulk modulus 227 GPa, shear modulus 201 GPa, Young's modulus 466 GPa, Poisson's ratio 0.16."]}, "run_times": {"this_calculation": ["Our DFT code, revPBE relaxation in a fixed cell for the elastic constants, 2 runs (13 atoms, 13×13×13 k-mesh): 7 s (3 steps) and 38 s (5 steps) on 16 vCPUs."]}}